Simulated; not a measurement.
{"formula": "Ba4IrIn", "space_group": "C2/c", "property": "electric field gradients and quadrupole couplings", "method": {"name": "r²SCAN", "program": "dft", "known_error": "These runs use the DFT code's usual PAW data, as the ground state did."}, "notes": ["The gradients are for atoms at rest. Vzz is the tensor's principal value of largest size. A coupling is the size of eQVzz/h, for the isotope's tabulated quadrupole moment Q (Stone, IAEA, INDC(NDS)-0833, 2021). A site's number counts its element's sites in the structure's order.", "Spin–orbit coupling is left out, which can move the gradients at and beside Ir and In. In our tests it moved some heavy elements' by next to nothing, and Bi's in Bi₂Se₃ by over half.", "The gradients are those of the magnetic state, whose order, uneven filling of the orbitals or slight distortion can give a site a gradient or an asymmetry that the structure's symmetry forbids. Where it makes a site's atoms differ, the largest is given. An NQR line leaves out the hyperfine field of that order, which would split it."], "caution": "Some of these results are doubtful; see the notes after them.", "values": {"sites": {"Ba1": {"Vzz_1e21_V_per_m2": 10.1, "asymmetry": 0.53, "isotope": "137Ba", "quadrupole_coupling_size_MHz": 57.7, "highest_NQR_line_MHz": 30.2}, "Ba2": {"Vzz_1e21_V_per_m2": -3.83, "asymmetry": 0.68, "isotope": "137Ba", "quadrupole_coupling_size_MHz": 21.8, "highest_NQR_line_MHz": 11.7}, "Ir": {"Vzz_1e21_V_per_m2": -21.9, "asymmetry": 0.5, "Vzz_axis": "along c (towards a neighbouring Ir)", "isotope": "191Ir", "quadrupole_coupling_size_MHz": 432, "highest_NQR_line_MHz": 225}, "In": {"Vzz_1e21_V_per_m2": -6.4, "asymmetry": 0.34, "isotope": "115In", "quadrupole_coupling_size_MHz": 119, "highest_NQR_line_MHz": 19.7}}}, "structure": {"cell": {"a": 9.926, "b": 14.903, "c": 6.835, "beta": 109.54}, "sites": [["Ba", "8f", 0.1093, 0.1604, 0.0521], ["Ba", "8f", 0.2117, 0.4261, 0.3688], ["Ir", "4e", 0, 0.9997, 0.25], ["In", "4e", 0, 0.6316, 0.25]], "relaxed_in": "r²SCAN", "starting_structure": "a calculated one from the Alexandria database"}, "ground_state": {"method": "r²SCAN", "program": "dft", "energy_above_hull_meV_per_atom": 42, "magnetic_order": "ferromagnetic", "kind_of_order_is_decided_in_this_method": false}, "notes_on_the_results": {"notes": ["The gradient at Ir is less sure than the known error says.", "At Ba1, Ba2 and In, a coarser mesh of k-points may change the gradient by up to a quarter, or by 0.04 × 10²¹ V/m² where it is small.", "The remaining notes are on the crystal's structure and ground state.", "The magnetic order is undecided, since no order with opposed spins was tried. DFT often gives a metal weak moments that the real one lacks, so this one's may not be real."]}, "run_times": {"this_property": ["r²SCAN single point with electric field gradients (12 atoms, 441 k-points, spin-polarised): 2.0 min on 16 vCPUs (Intel Xeon).", "r²SCAN single point with electric field gradients on a coarser k-mesh as a check (12 atoms, 200 k-points, spin-polarised): 1.7 min on 16 vCPUs (Intel Xeon).", "Together these used 58 vCPU-minutes."]}}